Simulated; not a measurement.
{"formula": "Ba2MnTe3", "space_group": "Pnma", "property": "pair of antisites", "of": {"defect": "Ba and Mn on each other's sites", "ends_as": "another defect, in which an exchanged atom lies far from the site that it was given", "charge": 0}, "method": {"name": "r²SCAN+rVV10 supercell, relaxed in a fixed cell", "program": "dft", "known_error": "It wasn't checked against measurement; in our tests larger cells changed it by up to 0.52 eV, and may change it by more where the two atoms aren't neighbours or leave their sites."}, "notes": ["Two nearby atoms of unlike elements, from among Ba, Mn and Te, were exchanged in an antiferromagnetic supercell of 96 atoms that repeats every 13.6 Å, and all atoms were relaxed in the fixed cell.", "Only the neutral defect was calculated, though in a crystal with a gap a charged one may cost less.", "An element's sites are numbered in the order in which the structure lists them.", "The values leave out spin–orbit coupling.", "The remaining notes are on the crystal's structure and ground state.", "Without a U, the gap in r²SCAN+rVV10 of a compound with moments on an open d shell can be several times too narrow.", "With spin–orbit coupling a gap in r²SCAN+rVV10 is usually too narrow, so it needn't be nearer the real one than the gap without.", "r²SCAN+rVV10 can choose the wrong magnetic order, or give one to a crystal that really has none."], "caution": "The crystal's structure or ground state is in some doubt; see the notes after the results.", "values": {"energy_to_exchange_two_nearby_atoms_eV": 2.52}, "structure": {"cell": {"a": 9.706, "b": 4.737, "c": 18.956}, "sites": [["Ba", "4c", 0.0805, 0.25, 0.2121], ["Ba", "4c", 0.2481, 0.25, 0.9583], ["Mn", "4c", 0.1309, 0.25, 0.6354], ["Te", "4c", -0.0001, 0.25, 0.3993], ["Te", "4c", 0.186, 0.25, 0.7757], ["Te", "4c", 0.3802, 0.25, 0.5714]], "relaxed_in": "r²SCAN+rVV10", "starting_structure": "a measured one from the Crystallography Open Database"}, "ground_state": {"method": "r²SCAN+rVV10", "program": "dft", "energy_above_hull_meV_per_atom": 0, "magnetic_order": "antiferromagnetic"}, "notes_on_the_results": {"notes": ["The cheapest pair that stays exchanged is Ba2–Mn (4.12 Å), whose exchange takes 2.52 eV.", "The exchanged Mn ends 1.6 Å from the site that it was given, so the energy is that of what the swap turns into, and not of a plain pair of antisites. The distances that shorten by 0.4 Å or more, to under 3.6 Å, are 2 Mn–Te from 3.43 to 2.63 Å, 1 Mn–Te from 3.62 to 2.63 Å and 1 Ba–Te from 4.64 to 3.59 Å. In all, 1 Mn, 1 Ba and 2 Te move by 0.8 to 1.6 Å.", "The exchanged atoms' moments: Mn +4.3 μB, against −4.3 on its own site. Each is counted in a sphere whose size follows the atom's shortest bond, so part of a change can come from that. It has a net moment of 10.00 μB. The crystal's gap in r²SCAN+rVV10 is 1.54 eV, and the swap leaves no level deep in it, and no free electrons or holes.", "A learned potential (PET-OMat) gave DFT its first guesses, and found no other low minimum by pushing the atoms around this pair, leaving aside any in which it goes back. Also relaxed: Ba2–Mn (4.27 Å), 0.41 eV higher; Ba1–Mn (4.26 Å) from its first guess, 0.62 eV higher; Ba1–Mn (4.26 Å) from a pushed guess, 0.66 eV higher; Ba1–Mn (3.94 Å), 0.67 eV higher; Mn–Te3 (6.07 Å), 3.33 eV higher; Mn–Te2 (4.64 Å), 3.94 eV higher; Ba1–Te3 (6.51 Å), 4.01 eV higher; Mn–Te3 (5.46 Å), 4.11 eV higher. Ba1–Te2 (3.51 Å), Mn–Te1 (2.77 Å), Mn–Te3 (2.71 Å), Mn–Te2 (2.71 Å), Ba1–Te3 (3.59 Å), Ba1–Te2 (3.49 Å), Ba2–Te3 (3.62 Å), Ba2–Te2 (3.51 Å), Ba1–Te1 (3.63 Å), Ba2–Te1 (3.64 Å), Mn–Te1 (4.65 Å) and Ba1–Te1 (4.59 Å) don't count, since on relaxing one of the two atoms goes back to its own site. But the exchange of Mn–Te1 (2.77 Å) then leaves another defect, with an atom of Mn 2.2 Å from the nearest Mn site. That takes only about 2.0 eV, on the relaxation's k-points and with no further check, so the crystal may disorder more easily than its swap suggests. Further pairs were relaxed only with that potential, which puts Ba2–Te3 (3.43 Å), Ba2–Te1 (3.58 Å), Ba2–Te2 (5.90 Å) and 5 more higher, though it can misrank them, but can't rule out Ba1–Te2 (7.55 Å) and another Ba1–Te2 (7.55 Å).", "The remaining notes are on the crystal's structure and ground state.", "The ground state's band edges weren't searched for again with spin–orbit coupling, so its gap with that may be too wide."]}, "run_times": {"this_property": ["The learned potential PET-OMat, relaxations of a supercell with an antisite pair, 2 runs (96 atoms): 2.6 min (16 defect positions) and 3.0 min (14 defect positions) on 16 vCPUs (AMD EPYC).", "r²SCAN+rVV10 relaxation in a fixed cell, 29 runs (96 atoms, 2 k-points, spin-polarised): from 86 s (4 steps) to 16 min (36 steps) on 16 vCPUs (AMD EPYC), summing to 2.7 h.", "r²SCAN+rVV10 single point, 18 runs (spin-polarised): from 27 s (48 atoms, 4 k-points) to 2.0 min (96 atoms, 4 k-points) on 16 vCPUs (AMD EPYC), summing to 21 min.", "Together these used 51 vCPU-hours.", "Its runs, timed or not, include those on the perfect crystal."]}}